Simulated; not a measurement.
{"formula": "Pd14ZnAl", "space_group": "P4/mmm", "property": "plasma frequency and Fermi velocity", "method": {"name": "r²SCAN", "program": "The DFT code and BoltzTraP2 26.3.1", "known_error": "In our tests on 28 metals, its plasma frequencies missed the measured ones by 13% in the median and were mostly too high, most of all in the magnets Fe and FeSn, at 1.7 and 2.6 times the measured."}, "notes": ["BoltzTraP2 interpolated the bands from 10500 irreducible k-points. The sums over the Fermi surface are at 300 K, without spin–orbit coupling. The plasma frequency is Drude's, unscreened. All electrons are taken to have one mean free path λ, which isn't calculated. Correlations that make electrons heavier are left out."], "structure": {"cell": {"a": 5.524, "c": 7.709}, "sites": [["Pd", "1a", 0, 0, 0], ["Pd", "1c", 0.5, 0.5, 0], ["Pd", "2e", 0, 0.5, 0.5], ["Pd", "2f", 0, 0.5, 0], ["Pd", "8r", 0.2511, 0.2511, 0.2575], ["Zn", "1b", 0, 0, 0.5], ["Al", "1d", 0.5, 0.5, 0.5]], "relaxed_in": "r²SCAN", "starting_structure": "a calculated one from the Alexandria database"}, "values": {"plasma_frequency_eV": 4.84, "rms_fermi_velocity_1e5_m_per_s": 3.6, "resistivity_times_mean_free_path_1e-16_ohm_m2": 9.17, "lowest_plasma_frequency_eV": 4.34, "highest_plasma_frequency_eV": 5.07, "resistivity_times_mean_free_path_along_best_axis_1e-16_ohm_m2": 8.54, "resistivity_times_mean_free_path_along_worst_axis_1e-16_ohm_m2": 10.8}, "ground_state": {"method": "r²SCAN", "program": "dft", "energy_above_hull_meV_per_atom": 10, "magnetic_order": "none"}, "notes_on_the_results": {"notes": ["The plasma frequency is 5.07 eV in the ab plane and 4.34 along c, with a root mean square of 4.84. On their own k-mesh, these sums have 1.01 states per eV and atom at the Fermi level.", "The resistivity times λ is 8.54 × 10⁻¹⁶ Ω m² in the ab plane and 10.8 along c, with a harmonic mean of 9.17."]}, "run_times": {"this_property": ["r²SCAN single point with band energies, 40 runs (16 atoms, 245 k-points): from 14 s (bands at 40 k-points) to 43 s (bands at 553 k-points) on 16 vCPUs, summing to 20 min.", "BoltzTraP2, band interpolation and Boltzmann transport, 5 runs (16 atoms, 18 bands): from 6 s (40 irreducible k-points) to 25 s (1,443 irreducible k-points) on 4 vCPUs (Intel Xeon), summing to 63 s.", "BoltzTraP2, band interpolation and Boltzmann transport, 2 runs (16 atoms, 18 bands): 2.1 min (3,825 irreducible k-points) and 9.9 min (10,500 irreducible k-points) on 32 vCPUs (AMD EPYC).", "Together these used 12 vCPU-hours."]}}